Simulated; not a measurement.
{"formula": "Cu2AlBSe4", "space_group": "I-4", "property": "phonon spectrum", "method": {"name": "harmonic phonons by finite displacements in r²SCAN", "program": "The DFT code for the forces and phonopy 4.13 for the interpolation, with our own scripts for the force constants and sums", "known_error": "In our tests of r²SCAN on insulators without moments, the highest optical frequency at Γ, without any longitudinal shift, was typically 1.3% from the measured one (91 crystals) and the entropy at 298 K 1.2% (62), with nine in ten within about 6 and 4%, but one soft polar mode was 30% too low."}, "notes": ["The force constants are from frozen waves at 4 distinct wavevectors, on a superlattice that is at least 10 Å across.", "The LO–TO splitting is from Born charges and ε∞ found by perturbation theory with r²SCAN.", "The optical frequencies at Γ are without the shift of the longitudinal modes.", "The sums over the modes are given whether or not the crystal survives to each temperature, and leave out anharmonicity and thermal expansion.", "An instability between the calculated wavevectors could be missed, as could a weak one to a uniform strain.", "The Debye temperature is that of a Debye spectrum with the same mean frequency, and can lie far from the usual one, which rests on the sound waves.", "The dispersion's lines are in the reciprocal axes of the conventional cell, and run from Γ up to the wave that doubles the primitive cell. A point with * is interpolated, which is least sure for the lowest branches, and can make a real mode imaginary. At ζ = 0 the longitudinal modes have their shift for that direction.", "Wavevectors q are in the reciprocal axes of the conventional cell.", "The remaining notes are on the crystal's structure and ground state.", "r²SCAN puts Cu's and Ag's filled d levels too high, so such a compound's gap is typically 0.6 to 1.1 eV too narrow, and can close."], "structure": {"cell": {"a": 5.424, "c": 10.442}, "sites": [["Cu", "2a", 0, 0, 0], ["Cu", "2c", 0, 0.5, 0.25], ["Al", "2b", 0, 0, 0.5], ["B", "2d", 0, 0.5, 0.75], ["Se", "8g", 0.222, 0.2754, 0.8645]], "relaxed_in": "r²SCAN", "starting_structure": "a calculated one from the Open Quantum Materials Database"}, "values": {"has_imaginary_modes": false, "highest_frequency_cm-1": 561, "optical_frequencies_at_gamma_cm-1": [69, 69, 101, 113, 134, 134, 175, 175, 193, 200, 203, 208, 208, 219, 235, 353, 353, 359, 534, 534, 539], "highest_longitudinal_frequency_at_gamma_cm-1": 550, "frequencies_at_zone_boundary_cm-1": {"q = (1/2, 1/2, 0)": [62, 65, 71, 73, 79, 82, 109, 132, 153, 161, 174, 183, 192, 199, 203, 212, 231, 232, 359, 362, 367, 541, 546, 561], "q = (0, 0, 1)": [63, 63, 77, 77, 87, 88, 119, 119, 155, 157, 172, 172, 188, 202, 202, 209, 227, 228, 353, 353, 381, 549, 558, 558], "q = (1/2, 0, 1/2)": [64, 64, 79, 84, 94, 107, 122, 131, 145, 148, 154, 176, 202, 204, 212, 213, 216, 229, 354, 358, 369, 524, 547, 555]}, "dispersion_cm-1": {"(ζ, 0, 0)": {"ζ = 0": [0, 0, 0, 69, 69, 101, 113, 134, 136, 175, 178, 193, 200, 203, 208, 208, 219, 235, 353, 359, 366, 534, 539, 550], "ζ = 1/4*": [43, 47, 67, 71, 77, 103, 111, 130, 134, 162, 167, 193, 199, 208, 208, 212, 217, 232, 355, 358, 367, 532, 539, 551], "ζ = 1/2*": [64, 69, 74, 85, 98, 108, 118, 130, 133, 150, 156, 188, 192, 209, 210, 212, 216, 231, 356, 358, 367, 525, 547, 554], "ζ = 3/4*": [66, 70, 75, 85, 88, 94, 120, 124, 152, 159, 163, 172, 196, 199, 205, 208, 223, 230, 355, 359, 372, 538, 554, 558], "ζ = 1": [63, 63, 77, 77, 87, 88, 119, 119, 155, 157, 172, 172, 188, 202, 202, 209, 227, 228, 353, 353, 381, 549, 558, 558]}, "(ζ, ζ, 0)": {"ζ = 0": [0, 0, 0, 69, 69, 101, 113, 134, 136, 175, 178, 193, 200, 203, 208, 208, 219, 235, 353, 359, 366, 534, 539, 550], "ζ = 1/8*": [28, 33, 53, 70, 73, 102, 112, 130, 136, 165, 174, 193, 200, 205, 210, 210, 218, 234, 355, 358, 366, 536, 538, 548], "ζ = 1/4*": [50, 60, 68, 74, 95, 102, 111, 117, 137, 151, 174, 191, 196, 202, 211, 216, 217, 234, 357, 359, 366, 533, 545, 548], "ζ = 3/8*": [62, 68, 71, 73, 84, 93, 108, 132, 142, 156, 174, 186, 193, 198, 207, 215, 224, 235, 359, 360, 366, 540, 543, 557], "ζ = 1/2": [62, 65, 71, 73, 79, 82, 109, 132, 153, 161, 174, 183, 192, 199, 203, 212, 231, 232, 359, 362, 367, 541, 546, 561]}, "(0, 0, ζ)": {"ζ = 0": [0, 0, 0, 69, 69, 101, 113, 134, 134, 175, 175, 193, 200, 204, 208, 208, 221, 235, 353, 353, 383, 534, 534, 550], "ζ = 1/4*": [23, 23, 39, 70, 70, 101, 112, 133, 133, 174, 174, 193, 199, 205, 207, 207, 218, 236, 353, 353, 383, 538, 538, 550], "ζ = 1/2*": [43, 43, 70, 72, 72, 98, 113, 128, 128, 173, 173, 190, 198, 203, 205, 205, 217, 235, 353, 353, 382, 546, 546, 550], "ζ = 3/4*": [58, 58, 75, 75, 83, 92, 122, 122, 131, 172, 172, 178, 190, 203, 203, 207, 222, 233, 353, 353, 382, 549, 555, 555], "ζ = 1": [63, 63, 77, 77, 87, 88, 119, 119, 155, 157, 172, 172, 188, 202, 202, 209, 227, 228, 353, 353, 381, 549, 558, 558]}}, "density_of_states": {"bin_width_cm-1": 40, "percent_of_modes": [1, 15, 13, 13, 14, 20, 0, 0, 7, 6, 0, 0, 0, 12, 0]}, "mean_frequency_cm-1": 222, "mean_frequency_by_element_cm-1": {"Cu": 122, "Al": 313, "B": 520, "Se": 175}, "debye_temperature_of_the_mean_frequency_K": 427, "widest_gap_cm-1": 141, "branch_groups": [{"branches": 18, "range_cm-1": [0, 236], "kinetic_energy_percent": {"Se": 62, "Cu": 33}}, {"branches": 3, "range_cm-1": [353, 383], "kinetic_energy_percent": {"Al": 77, "Se": 22}}, {"branches": 3, "range_cm-1": [524, 561], "kinetic_energy_percent": {"B": 93}}], "zero_point_energy_meV_per_atom": 41.4, "vibrational_free_energy_meV_per_atom": {"50 K": 41, "100 K": 37, "200 K": 20, "298 K": -6, "600 K": -129, "1000 K": -350}, "vibrational_entropy_J_per_K_mol_atoms": {"50 K": 3.3, "100 K": 10.2, "200 K": 21.8, "298 K": 30.2, "600 K": 46.5, "1000 K": 59.0}, "isochoric_heat_capacity_J_per_K_mol_atoms": {"50 K": 6.5, "100 K": 13.5, "200 K": 19.7, "298 K": 22.1, "600 K": 24.1, "1000 K": 24.6}, "isochoric_specific_heat_at_298_K_J_per_g_K": 0.368, "mean_on_site_force_constant_N_per_m": {"Cu": 67, "Al": 173, "B": 178, "Se": 175}, "rms_displacement_along_one_axis_at_298_K_Å": {"Cu": 0.117, "Al": 0.089, "B": 0.087, "Se": 0.084}, "rms_displacement_along_one_axis_at_0_K_Å": {"Cu": 0.051, "Al": 0.051, "B": 0.06, "Se": 0.04}, "rms_displacement_by_axis_at_298_K_Å": {"Cu": {"c": 0.118, "perpendicular to c": 0.117}, "Al": {"c": 0.086, "perpendicular to c": 0.09}, "B": {"c": 0.086, "perpendicular to c": 0.088}, "Se": {"c": 0.085, "perpendicular to c": 0.083}}}, "ground_state": {"method": "r²SCAN", "program": "dft", "energy_above_hull_meV_per_atom": 35, "magnetic_order": "none"}, "notes_on_the_results": {"notes": ["The zone's boundary is listed only where a wave doubles the cell. The softest mode there has 58% of its kinetic energy on Cu and 40% on Se. Cu moves furthest."]}, "run_times": {"this_property": ["r²SCAN single point, 15 runs (8 atoms, 128 k-points): 18 to 28 s each on 4 vCPUs (AMD EPYC), summing to 6.5 min.", "r²SCAN single point, 44 runs (16 atoms, 64 k-points): 11 to 23 s each on 16 vCPUs (AMD EPYC), summing to 13 min.", "r²SCAN DFPT permittivity and Born charges with their ground state (8 atoms, 5×5×5 k-mesh, further k-points of its own for the field's response): 18 s on 16 vCPUs (AMD EPYC).", "phonopy, phonon spectrum and thermal properties from given force constants (8 atoms): 3 s on 4 vCPUs (Intel Xeon).", "phonopy, phonon density of states from given force constants (8 atoms): 2 s on 4 vCPUs (Intel Xeon).", "phonopy, phonon dispersion from given force constants (8 atoms): 1 s on 4 vCPUs (Intel Xeon).", "Together these used 3.9 vCPU-hours."]}}